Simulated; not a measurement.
{"formula": "AlVO4", "space_group": "P-1", "property": "point defect", "of": {"defect": "Mo on V's site", "site": ["V", "2i", 0.4831, 0.1997, 0.3751]}, "method": {"name": "HSE06 supercell at one k-point, with the atoms held where r²SCAN left them after a search in PBEsol, and corrected for its size", "program": "VASP 6.6.1, with our DFT code for the band gap and the permittivities, and pydefect 0.10.1 for the correction", "known_error": "Twenty donors' levels were 0.13 eV from measured ones on average, but the eight deeper than 0.1 eV were 0.3 off and the worst 1.2."}, "notes": ["Only the nearest neighbours are listed, so longer bonds may be left out.", "In such a compound of V, HSE06's gap may be too wide as well as too narrow, and the levels' depths err with it.", "The remaining notes are on the crystal's structure and ground state.", "In our tests on thirteen oxides of pentavalent V, the gap in r²SCAN was from 13% narrower than the measured one to 30% wider, and more often wider."], "caution": "Some of these results are doubtful; see the notes after them.", "values": {"host_band_gap_eV": 4.72, "stable_charges": [1, 0], "further_charges_may_be_stable": true, "transition_levels": [{"charges": "+1/0", "above_valence_band_eV": 3.69, "below_conduction_band_eV": 1.03}]}, "structure": {"cell": {"a": 6.523, "b": 7.744, "c": 9.12, "alpha": 96.21, "beta": 107.21, "gamma": 101.43}, "sites": [["Al", "2i", 0.0372, 0.1926, 0.4924], ["Al", "2i", 0.2509, 0.8003, 0.0918], ["Al", "2i", 0.4609, 0.383, 0.7101], ["V", "2i", 0.0029, 0.4963, 0.7552], ["V", "2i", 0.196, 0.1002, 0.8438], ["V", "2i", 0.4831, 0.1997, 0.3751], ["O", "2i", 0.0426, 0.2007, 0.9255], ["O", "2i", 0.0492, 0.0233, 0.6427], ["O", "2i", 0.0492, 0.349, 0.3522], ["O", "2i", 0.1553, 0.3684, 0.6741], ["O", "2i", 0.1594, 0.5976, 0.9319], ["O", "2i", 0.2486, 0.6353, 0.2365], ["O", "2i", 0.2529, 0.7972, 0.5326], ["O", "2i", 0.2577, 0.935, 0.9342], ["O", "2i", 0.3546, 0.2267, 0.5239], ["O", "2i", 0.3582, 0.0093, 0.246], ["O", "2i", 0.4562, 0.2427, 0.8612], ["O", "2i", 0.4778, 0.3818, 0.2852]], "relaxed_in": "r²SCAN", "starting_structure": "a calculated one from the Materials Project"}, "ground_state": {"method": "r²SCAN", "program": "our DFT code", "energy_above_hull_meV_per_atom": 0, "magnetic_order": "none"}, "notes_on_the_results": {"notes": ["Charges from +1 to −1 were calculated, in a supercell of 108 atoms whose images lie 10.7 Å apart. There, at one mean-value k-point, away from Γ, VASP relaxed ten defect structures with PBEsol, and then, with r²SCAN, the best at each charge that the defect held. A relaxation stops, often at its first step in the second functional, once it is predicted to gain under 4 meV more in the first or 8 meV in the second, and that gain is counted. One that runs out of steps may have up to 50 meV left. The size correction (after Kumagai and Oba) uses a static permittivity of 7.8 to 9.4 by axis. Of three sites it is on the one that is lowest at a charge of +1, by 0.03 and 0.12 eV in PBEsol. Its other charges were started only there, and on another site its levels may differ.", "VASP then ran HSE06 on two of the defect's structures and on the perfect cell, with the atoms held. Those are the states that were stable in r²SCAN or might become so, and the hybrid hasn't tested any other charge. The valence-band top is the perfect cell's highest level, moved by r²SCAN's step from its k-point to the true top, and the gap of 4.7 eV is HSE06's by our DFT code.", "As the Fermi level rises through the gap, the defect's charge goes from +1 to 0. (+1/0) lies 3.69 eV above the valence-band top and 1.03 eV below the conduction-band bottom. No negative state was found to be stable in the gap (but no starting structure put a second electron into the first one's distortion).", "Counting from the valence-band top, the study from r²SCAN's energies, in the same gap, has (+1/0) at 3.27 eV. That study's energy at a charge of 0 isn't plain r²SCAN's, whose self-interaction tends to spread a carrier. The trapped electron's energy is taken from its orbital, as calculated in the same structure without that carrier. Not all of that study's levels are settled.", "At a charge of +1, it has 4 O at 1.72 to 1.83 Å, where V had 4 O at 1.67 to 1.81 Å. At a charge of 0, with one unpaired electron and 82% of the atoms' spin on one Mo, it has 4 O at 1.77 to 1.91 Å, where V had 4 O at 1.67 to 1.81 Å.", "With self-interaction taken out, the study in r²SCAN traps an electron 1.44 eV from the conduction-band bottom, at a charge of 0. Methods can differ by half an eV or more on such a carrier, even on one structure.", "Where Mo has a partly filled d or f shell, its levels are less sure, since its structures and spins are r²SCAN's, and a hybrid too can misplace such a shell. At a charge of −1 the extra electrons spread widely from each of the search's usual starting structures that settled in PBEsol, whose conduction band lies too low. A DX centre isn't ruled out."]}, "run_times": {"this_property": ["Our DFT code, r²SCAN single point (36 atoms, 24 k-points): 8 s on 16 vCPUs (AMD EPYC).", "Our DFT code, HSE06 single point with band energies (36 atoms, 12 k-points, bands at 4 k-points): 3.2 min on 16 vCPUs (AMD EPYC).", "Our DFT code, r²SCAN single point with band energies (36 atoms, 60 k-points, bands at 4 k-points): 13 s on 16 vCPUs (AMD EPYC).", "Our DFT code, r²SCAN DFPT Γ-point phonons, permittivity and Born charges with their ground state (36 atoms, 24 k-points, further k-points of its own for the field's response): 1.7 min on 16 vCPUs (AMD EPYC).", "pydefect, finite-size charge corrections, 18 runs: 2 to 3 s each on 4 vCPUs, summing to 41 s.", "Its runs, timed or not, include those on the perfect crystal, and the semilocal search for the defect's structures."]}}